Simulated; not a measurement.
{"formula": "Ca2MgIrO6", "space_group": "C2/m", "property": "magnetic ordering temperature, exchange couplings and magnons", "method": {"name": "r²SCAN linear response, with a classical Monte Carlo", "program": "The DFT code and UppASD 6.0.2", "known_error": "On insulators it came within a fifth of the measured ordering temperature for 10 of 16 in our first test, but within a quarter for only 3 of 11 in a second, where it gave 0.5 to 5 times the measured one."}, "notes": ["These values belong to the calculated collinear order, which may well not be the real one, and another order would have others.", "The spins are turned slightly, with all the electrons free to relax, and the energy is mapped on E = −Σ J e·e over pairs of unit vectors, so a positive J favours parallel spins.", "The response is on a k-mesh of 108 points, with 212 empty bands and a smearing of 0.05 eV.", "The model leaves out anisotropy, which can hold a collinear order against a small gain.", "The Curie–Weiss temperature is much rougher than an ordering temperature, and can have the wrong sign where couplings compete.", "A coupling's neighbours are the number of such pairs that an atom of its first site has, on average.", "With the same couplings, quantum spins S would have mean-field and Curie–Weiss temperatures (S + 1)/S times as large as these classical ones.", "An element's sites are numbered as they come in the structure.", "The values leave out spin–orbit coupling.", "The remaining notes are on the crystal's structure and ground state.", "The magnetic orders were compared without spin–orbit coupling, which is strong on Ir, and can change which is lowest.", "r²SCAN can choose the wrong magnetic order, or give one to a crystal that really has none."], "caution": "Some of these results are doubtful; see the notes after them.", "structure": {"cell": {"a": 9.408, "b": 5.45, "c": 5.49, "beta": 125.09}, "sites": [["Ca", "4i", 0.2491, 0, 0.7332], ["Mg", "2a", 0, 0, 0], ["Ir", "2d", 0, 0.5, 0.5], ["O", "4i", 0.2602, 0, 0.1656], ["O", "8j", 0.0523, 0.2546, 0.3112]], "relaxed_in": "r²SCAN", "starting_structure": "a calculated one from the Alexandria database"}, "values": {"neel_temperature_K": null, "mean_field_temperature_K": null, "curie_weiss_temperature_K": -323, "model_keeps_the_order": false, "magnon_bandwidth_meV": null, "mean_spins_with_what_they_induce_μB": {"Ir": 2.79}, "chief_couplings": [{"pair": "Ir–Ir", "distance_Å": 5.44, "neighbours": 4, "spins": "half opposed", "J_meV": -9.8}, {"pair": "Ir–Ir", "distance_Å": 5.44, "neighbours": 2, "spins": "opposed", "J_meV": -4.4}, {"pair": "Ir–Ir", "distance_Å": 5.48, "neighbours": 2, "spins": "parallel", "J_meV": -10.4}, {"pair": "Ir–Ir", "distance_Å": 5.48, "neighbours": 4, "spins": "opposed", "J_meV": -5.4}, {"pair": "Ir–Ir", "distance_Å": 7.7, "neighbours": 2, "spins": "parallel", "J_meV": 1.4}, {"pair": "Ir–Ir", "distance_Å": 7.74, "neighbours": 2, "spins": "parallel", "J_meV": 1.3}, {"pair": "Ir–Ir", "distance_Å": 7.74, "neighbours": 2, "spins": "parallel", "J_meV": 0.8}]}, "ground_state": {"method": "r²SCAN", "program": "dft", "energy_above_hull_meV_per_atom": 20, "magnetic_order": "antiferromagnetic"}, "notes_on_the_results": {"notes": ["In this calculation it is an insulator, with a gap of 0.47 eV. That is judged on a k-mesh, between whose points so narrow a gap may close. The moments on O1 (0.18 μB) and O2 (0.16 μB) count as induced, and not as spins.", "All of one atom's couplings add up to: Ir +21.9 meV. In such a sum each counts as positive where it favours this order. The model fades them out between 7 and 14 Å, and each sum is of the faded ones, though the chief couplings are given whole. In the model, parallel spins lie 53 meV per spin above this order, with the structure held.", "Cooled in UppASD, the model ends in another collinear order, 16 meV per spin below this order. That gain is 59.6% of the cooled state's energy. In that state the Ir–Ir pairs at 5.44 Å that are parallel in this order have a mean cosine of −1.00, and the Ir–Ir pairs at 5.48 Å that are parallel in this order have a mean cosine of −1.00.", "In a classical Monte Carlo (UppASD) the cooled state orders at 144 K, against 210 K in mean field. Since that state isn't the collinear order that was calculated, neither of its temperatures is given as a value. Couplings from small turns may not hold so far from the calculated order, so they suggest only that turning some spins would lower it.", "The remaining notes are on the crystal's structure and ground state.", "The crystal's relaxation began in space group R-3 with 10 atoms in the primitive cell, and didn't keep that symmetry.", "The crystal lies 20 meV per atom above another structure of this formula, one from Alexandria in space group P2_1/c.", "Without a U, the gap in r²SCAN of a compound with moments on an open d shell can be several times too narrow."]}, "run_times": {"this_property": ["r²SCAN single point (20 atoms, 64 k-points, spin-polarised, light settings): 10 s on 16 vCPUs (AMD EPYC).", "r²SCAN single point with exchange couplings (20 atoms, 108 k-points, spin-polarised): 4.6 min on 16 vCPUs (AMD EPYC).", "UppASD, classical Heisenberg Monte Carlo temperature scan with the model's ground state (2 spins and 86 couplings per cell, supercells of some thousands of spins): 35 s on 16 vCPUs (AMD EPYC).", "Together these used 86 vCPU-minutes."]}}